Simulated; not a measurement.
{"formula": "GaN", "space_group": "P6_3mc", "property": "point defect", "of": {"defect": "Sn on Ga's site"}, "method": {"name": "DD-RSH-CAM supercell at one k-point, with the atoms relaxed from where r²SCAN left them after a search in PBEsol, and corrected for its size, with r²SCAN's changes of energy in a larger supercell of 140 atoms", "program": "VASP 6.6.1, with our DFT code for the band gap and the permittivities, and pydefect 0.10.1 for the correction", "known_error": "Seventeen donors' levels were 0.19 eV from measured ones on average, but the six deeper than 0.1 eV were 0.4 off and the worst 1.7; those tests had no larger supercell and no relaxation in the hybrid."}, "notes": ["Charges from +1 to −1 were calculated, in a supercell of 72 atoms whose images lie 9.5 Å apart. There, at one mean-value k-point, away from Γ, VASP relaxed eight defect structures with PBEsol, and then, with r²SCAN, the best at each charge that the defect held. A relaxation stops, often at its first step in the second functional, once it is predicted to gain under 4 meV more in the first or 8 meV in the second, and that gain is counted. One that runs out of steps may have up to 50 meV left. The size correction (after Kumagai and Oba) uses a static permittivity of 9.6 to 10.6 by axis.", "A DX centre isn't ruled out, since the search has missed that deep state of charge −1 in other such donors. Only the nearest neighbours are listed, so longer bonds may be left out.", "A shallow level's depth isn't the hybrid's own, since the model takes its mass and permittivity from the study in r²SCAN.", "The remaining notes are on the crystal's structure and ground state.", "The gap in r²SCAN is typically 20 to 30% too narrow, by our tests."], "structure": {"cell": {"a": 3.183, "c": 5.183}, "sites": [["Ga", "2b", "1/3", "2/3", 0], ["N", "2b", "1/3", "2/3", 0.3768]], "relaxed_in": "r²SCAN", "starting_structure": "a calculated one from the Materials Project"}, "values": {"host_band_gap_eV": 3.63, "stable_charges": [1, 0], "further_charges_may_be_stable": true, "transition_levels": [{"charges": "+1/0", "above_valence_band_eV": 3.6, "below_conduction_band_eV": 0.03, "kind": "shallow donor"}]}, "ground_state": {"method": "r²SCAN", "program": "our DFT code", "energy_above_hull_meV_per_atom": 0, "magnetic_order": "none"}, "notes_on_the_results": {"notes": ["VASP then relaxed the perfect cell and two of the defect's structures in DD-RSH-CAM, on the same lattice. The perfect cell's atoms hardly moved. The valence-band top is the perfect cell's highest level, moved by r²SCAN's step from its k-point to the true top, and the gap of 3.6 eV is DD-RSH-CAM's by our DFT code. DD-RSH-CAM's share of exact exchange falls from 100% at short range to 18% at long range, which is the inverse of the crystal's electronic permittivity, and is half way between at 0.3 Å.", "With r²SCAN, VASP also relaxed the states that are stable or nearly so in a larger supercell, of 140 atoms whose images lie 12.2 Å apart, and corrected them likewise. That changed their energies by −0.03 eV at +1. DD-RSH-CAM wasn't run in that cell, and its energies at those charges are given the same changes.", "As the Fermi level rises through the gap, the defect's charge goes from +1 to 0. (+1/0) is shallow: no deeper state of its electron was found, and a hydrogen-like model with a calculated band mass of 0.19 free-electron masses binds it by roughly 0.027 eV. No negative state was found to be stable in the gap.", "Counting from the valence-band top, the study from r²SCAN's energies, in HSE06's gap of 3.2 eV, has (+1/0) shallow, about 0.027 eV from the conduction-band bottom by a hydrogen-like model.", "At a charge of +1, it has 4 N at 2.03 Å, where Ga had 4 N at 1.95 Å.", "The defect's own relaxation in DD-RSH-CAM gained 0.00 eV at +1 and 0.00 eV at 0."]}, "run_times": {"this_property": ["Our DFT code, r²SCAN DFPT permittivity and Born charges with their ground state (4 atoms, 486 k-points, 486-point k-mesh for the density and further k-points of its own for the field's response): 12 s on 4 vCPUs (Intel Xeon).", "Our DFT code, RPA@r²SCAN dielectric matrix at one q-point with its ground state (4 atoms, 18 k-points, 408 empty bands, 150 eV screening cutoff): 4 s on 4 vCPUs (AMD EPYC).", "Our DFT code, DD-RSH-CAM single point (4 atoms, 245 k-points): 9 s on 16 vCPUs (AMD EPYC).", "Our DFT code, r²SCAN single point (4 atoms, 245 k-points): 5 s on 4 vCPUs (AMD EPYC).", "Our DFT code, HSE06 single point (4 atoms, 245 k-points): 9 s on 16 vCPUs (AMD EPYC).", "Our DFT code, r²SCAN single point with band energies (4 atoms, 486 k-points, bands at 4 k-points): 3 s on 4 vCPUs (AMD EPYC).", "Our DFT code, r²SCAN DFPT Γ-point phonons, permittivity and Born charges with their ground state (4 atoms, 486 k-points, 486-point k-mesh for the density and further k-points of its own for the field's response): 17 s on 4 vCPUs (AMD EPYC).", "pydefect, finite-size charge corrections, 10 runs: 2 s each on 4 vCPUs (AMD EPYC), summing to 20 s.", "Its runs, timed or not, include those on the perfect crystal, and the semilocal search for the defect's structures."]}}